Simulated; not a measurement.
{"formula": "RbLiZrSe3", "space_group": "P2_1/m", "property": "band gap", "method": {"name": "HSE06, without phonons or spin–orbit coupling, but for the values that name the coupling", "program": "dft", "known_error": "In our tests on 150 semiconductors to which it gave 1 to 4 eV, HSE06 missed the measured gap by 0.3 eV on average, and was up to about 1 eV too narrow in ionic ones."}, "notes": ["The change that spin–orbit coupling makes to the gap is from HSE06 made self-consistent with it.", "In our tests on 16 gaps under 4 eV, HSE06 with the coupling was 0.2 eV narrower than measured on average, and it can be 1 eV narrower in an ionic crystal.", "Coordinates of k are in the reciprocal axes of the conventional cell."], "values": {"band_gap_eV": 1.78, "gap_type": "direct", "valence_top_at": "Γ", "conduction_bottom_at": "Γ", "least_direct_gap_eV": 1.78, "band_gap_with_spin_orbit_eV": 1.64, "least_direct_gap_with_spin_orbit_eV": 1.64}, "structure": {"cell": {"a": 8.956, "b": 3.985, "c": 9.611, "beta": 110}, "sites": [["Rb", "2e", 0.2208, 0.25, 0.2606], ["Li", "2e", 0.0763, 0.25, 0.6016], ["Zr", "2e", 0.6803, 0.25, 0.1553], ["Se", "2e", 0.1278, 0.25, 0.8735], ["Se", "2e", 0.5322, 0.25, 0.8505], ["Se", "2e", 0.7806, 0.25, 0.4433]], "relaxed_in": "r²SCAN+rVV10", "starting_structure": "a calculated one from the Alexandria database"}, "ground_state": {"method": "r²SCAN+rVV10", "program": "dft", "energy_above_hull_meV_per_atom": 0, "band_gap_eV": 1.34, "magnetic_order": "none"}, "notes_on_the_results": {"notes": ["The conduction bands are as low at the zone-boundary point k = (0, 0, 0.5), to within 0.01 eV."]}, "run_times": {"this_property": ["HSE06 single point with band energies, 2 runs (12 atoms): 15 s (48 k-points, bands at 2 k-points) and 26 s (18 k-points, bands at 3 k-points) on 16 vCPUs.", "r²SCAN+SOC single point with band energies (12 atoms, 24 k-points, with a search for the band edges over many further k-points): 17 s on 16 vCPUs (Intel Xeon).", "HSE06+SOC single point with band energies (12 atoms, 18 k-points, bands at 1 k-point): 2.4 min on 32 vCPUs (Intel Xeon).", "r²SCAN single point, 2 runs (12 atoms): 16 s (32 k-points) and 34 s (120 k-points) on 4 vCPUs (Intel Xeon).", "r²SCAN single point with band energies (12 atoms, 32 k-points, bands at 85 k-points): 13 s on 16 vCPUs (Intel Xeon).", "r²SCAN single point with band energies, 3 runs (12 atoms, 32 k-points): from 12 s (bands at 9 k-points) to 22 s (bands at 25 k-points) on 4 vCPUs (Intel Xeon), summing to 48 s.", "Together these used 1.7 vCPU-hours."]}}